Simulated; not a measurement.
{"guest": "Zn", "face": "Ni(100)", "about": "Zn in place of Ni, from the face inwards. That bears on whether it gathers at the face of a growing film of Ni, or is buried in it.", "method": "Plane-wave PAW DFT in VASP 6.6.1, with its usual datasets at 450 eV. rev-vdW-DF2 made the structures, from the proposals of the learned potential PET-MAD. RPBE, BEEF-vdW and r²SCAN+rVV10 are single points on those, with all lengths scaled to each one's own lattice. The face is an ideal one, in a small cell with no other defect, and energies are electronic unless they say otherwise. The slab is Ni63, 10.4 Å thick with its lowest 18 atoms held, in a cell of 0.55 nm² by 24 Å. Its k-mesh is 3×3 for structures and 5×5 for energies, which are extrapolated from a Gaussian smearing of 0.2 eV, and have a dipole correction. The slab is a ferromagnet in every run, and rev-vdW-DF2's nonlocal term has its form for spin. Against rev-vdW-DF2's, lengths are +1.8% in RPBE, +1.2% in BEEF-vdW, -0.6% in r²SCAN+rVV10. The guest is counted from solid Zn, and the atom that it replaces from ferromagnetic solid Ni.", "search": "One Ni atom was replaced in each of 4 of its planes. At each site, PET-MAD relaxed 32 starts up to 1.5 Å off the site, and DFT the lowest one or two that stayed within 2.4 Å of it and left the other atoms on theirs. Any structure in which whole planes of the film had slid was set aside, even if lower, since these values are for the unfaulted film. The guest may be lower between the atoms, on top of the face, or where a neighbour has filled the site, none of which is sought here, and nor is any barrier.", "known_errors": ["Our check against measurements, mostly quoted ones, had only lone atoms in pure metals, with no halogen and only two on a lattice site. It added the interstitials' zero-point energies. For the deepest H's energy against the enthalpy of solution in the bulk, in 14 cases (H), rev-vdW-DF2 was off by a mean 0.11 eV (24% of their mean size), and by 21% in the changes between them, which met our mark. The first figure is 42% in RPBE, 52% in BEEF-vdW and 23% in r²SCAN+rVV10. For the face's state against the deepest, beside the enthalpy of segregation, in 15 cases (C, S, Si and H), rev-vdW-DF2 was off by a mean 0.29 eV (23% of their mean size), and by 56% in the changes between them, which missed our mark. The first figure is 25% in RPBE, 25% in BEEF-vdW and 30% in r²SCAN+rVV10. Those on a lattice site were off by 0.70 eV (50%) and 0.75 eV (79%), against measurements that we had marked beforehand as weak.", "In random samples, the differences between a case's states and tops moved by a mean 0.01 eV (1% of their mean size) and at most 0.10 eV, in 174 cases, with two more k-points each way in rev-vdW-DF2. Lone atoms' formation energies then moved by a mean 0.01 eV (1% of their mean size) and at most 0.14 eV, in 171 cases. The Bader charges' grid wasn't tested.", "Our DFT code, a second code with its own datasets, differed on the energies between states and tops by a mean 0.02 eV (1% of their mean size) and at most 0.14 eV, in 122 cases, and in r²SCAN+rVV10 by a mean 0.02 eV (1% of their mean size) and at most 0.15 eV, in 122 cases. It didn't repeat the formation energies.", "On lattice sites, a larger slab moved those differences in rev-vdW-DF2 by a mean 0.11 eV (13% of their mean size) and at most 0.53 eV, in 18 cases, and the formation energies by a mean 0.09 eV (5% of their mean size) and at most 0.59 eV, in 20 cases.", "Between the atoms, a larger slab moved those differences in rev-vdW-DF2 by a mean 0.08 eV (4% of their mean size) and at most 0.37 eV, in 9 cases, and the formation energies by a mean 0.05 eV (4% of their mean size) and at most 0.20 eV, in 9 cases.", "With three times the starts, on the same potential, 1 of 119 states and 1 of 15 tops were new or over 0.05 eV lower."], "sites": [{"site_under_the_outermost_atoms_Å": 0.0, "the_guest_lies": "in the site", "formation_energy_eV": {"rev-vdW-DF2": -1.01, "RPBE": -0.9, "BEEF-vdW": -0.95, "r²SCAN+rVV10": -0.99, "range": "0.11 eV, 11% of their mean size", "signs": "agree"}, "energy_over_that_at_5.2_Å_eV": {"rev-vdW-DF2": -0.56, "RPBE": -0.5, "BEEF-vdW": -0.51, "r²SCAN+rVV10": -0.59, "range": "0.09 eV, 17% of their mean size", "signs": "agree"}, "in_rev-vdW-DF2": {"move_off_the_site_Å": 0.22, "height_over_the_clean_face's_outermost_atoms_Å": 0.22, "nearest_neighbours_Å": {"Ni": [2.5, 2.5, 2.5, 2.5, 2.58, 2.58, 2.58, 2.58]}, "bader_charge_e": 0.23, "largest_move_of_a_film_atom_Å": 0.03, "change_of_the_cell's_moment_μB": -1.5, "it_and_its_neighbours_Å": "Zn 0.00 0.00 0.22; Ni -2.49 0.00 0.00; Ni 0.00 -2.49 0.00; Ni 0.00 2.49 0.00; Ni 2.49 0.00 0.00; Ni -1.23 -1.23 -1.68; Ni -1.23 1.23 -1.68; Ni 1.23 -1.23 -1.68; Ni 1.23 1.23 -1.68"}}, {"site_under_the_outermost_atoms_Å": 1.7, "the_guest_lies": "in the site", "formation_energy_eV": {"rev-vdW-DF2": -0.37, "RPBE": -0.33, "BEEF-vdW": -0.38, "r²SCAN+rVV10": -0.32, "range": "0.06 eV, 17% of their mean size", "signs": "agree"}, "energy_over_that_at_5.2_Å_eV": {"rev-vdW-DF2": 0.08, "RPBE": 0.07, "BEEF-vdW": 0.06, "r²SCAN+rVV10": 0.09, "range": "0.03 eV, of values near zero", "signs": "agree"}, "in_rev-vdW-DF2": {"move_off_the_site_Å": 0.0, "height_over_the_clean_face's_outermost_atoms_Å": -1.69, "nearest_neighbours_Å": {"Ni": [2.48, 2.48, 2.48, 2.48, 2.48, 2.48, 2.48, 2.48, 2.49, 2.5, 2.5, 2.5]}, "bader_charge_e": 0.29, "largest_move_of_a_film_atom_Å": 0.05, "change_of_the_cell's_moment_μB": -1.7, "it_and_its_neighbours_Å": "Zn 0.00 0.00 -1.69; Ni 1.24 1.24 0.05; Ni -1.25 1.24 0.05; Ni 1.24 -1.25 0.05; Ni -1.25 -1.25 0.05; Ni 0.00 2.48 -1.67; Ni 2.48 0.00 -1.67; Ni -2.48 0.00 -1.67; Ni 0.00 -2.48 -1.67; Ni 1.25 1.25 -3.46; Ni -1.25 1.25 -3.46; Ni 1.25 -1.25 -3.46; Ni -1.25 -1.25 -3.46"}}, {"site_under_the_outermost_atoms_Å": 3.4, "the_guest_lies": "in the site", "formation_energy_eV": {"rev-vdW-DF2": -0.42, "RPBE": -0.37, "BEEF-vdW": -0.41, "r²SCAN+rVV10": -0.38, "range": "0.05 eV, 13% of their mean size", "signs": "agree"}, "energy_over_that_at_5.2_Å_eV": {"rev-vdW-DF2": 0.03, "RPBE": 0.03, "BEEF-vdW": 0.03, "r²SCAN+rVV10": 0.03, "range": "0.00 eV, of values near zero", "signs": "too near zero to tell"}, "in_rev-vdW-DF2": {"move_off_the_site_Å": 0.02, "height_over_the_clean_face's_outermost_atoms_Å": -3.42, "nearest_neighbours_Å": {"Ni": [2.48, 2.48, 2.48, 2.48, 2.5, 2.5, 2.5, 2.5, 2.51, 2.51, 2.51, 2.51]}, "bader_charge_e": 0.28, "largest_move_of_a_film_atom_Å": 0.05, "change_of_the_cell's_moment_μB": -1.6, "it_and_its_neighbours_Å": "Zn 0.00 0.00 -3.42; Ni 2.48 0.00 -3.43; Ni 0.00 2.48 -3.43; Ni 0.00 -2.48 -3.43; Ni -2.48 0.00 -3.43; Ni 1.24 1.24 -5.20; Ni 1.24 -1.24 -5.20; Ni -1.24 1.24 -5.20; Ni -1.25 -1.24 -5.20; Ni 1.25 1.25 -1.64; Ni 1.25 -1.25 -1.64; Ni -1.25 -1.25 -1.64; Ni -1.25 1.25 -1.64"}}, {"site_under_the_outermost_atoms_Å": 5.2, "the_guest_lies": "in the site", "formation_energy_eV": {"rev-vdW-DF2": -0.45, "RPBE": -0.4, "BEEF-vdW": -0.44, "r²SCAN+rVV10": -0.41, "range": "0.05 eV, 12% of their mean size", "signs": "agree"}, "in_rev-vdW-DF2": {"move_off_the_site_Å": 0.02, "height_over_the_clean_face's_outermost_atoms_Å": -5.17, "nearest_neighbours_Å": {"Ni": [2.48, 2.48, 2.48, 2.48, 2.5, 2.5, 2.5, 2.5, 2.5, 2.5, 2.5, 2.5]}, "bader_charge_e": 0.28, "largest_move_of_a_film_atom_Å": 0.05, "change_of_the_cell's_moment_μB": -1.6, "it_and_its_neighbours_Å": "Zn 0.00 0.00 -5.17; Ni 0.00 2.48 -5.18; Ni -2.48 0.00 -5.18; Ni 2.48 0.00 -5.18; Ni 0.00 -2.48 -5.18; Ni -1.25 1.25 -3.40; Ni 1.25 1.25 -3.40; Ni -1.25 -1.25 -3.40; Ni 1.25 -1.25 -3.40; Ni -1.24 1.24 -6.95; Ni 1.24 1.24 -6.95; Ni -1.24 -1.24 -6.95; Ni 1.24 -1.24 -6.95"}}], "run_times": ["rev-vdW-DF2 single points on a crystal at several volumes in VASP, 2 runs (1 to 2 atoms): 356 to 471 s each on 16 vCPUs (AMD EPYC).", "RPBE single points on a crystal at several volumes in VASP, 2 runs (1 to 2 atoms): 41 to 47 s each on 16 vCPUs (AMD EPYC).", "BEEF-vdW single points on a crystal at several volumes in VASP, 2 runs (1 to 2 atoms): 263 to 380 s each on 16 vCPUs (AMD EPYC, Intel Xeon).", "r²SCAN+rVV10 single points on a crystal at several volumes in VASP, 2 runs (1 to 2 atoms): 106 to 166 s each on 16 vCPUs (AMD EPYC).", "a search with the learned potential PET-MAD, 5 runs (63 atoms): 63 to 78 s each on 16 vCPUs (AMD EPYC, Intel Xeon).", "rev-vdW-DF2 relaxation of a slab in VASP, with the learned potential PET-MAD choosing the steps, 6 runs (63 atoms): 1,945 to 4,603 s each on 16 vCPUs (AMD EPYC, Intel Xeon).", "rev-vdW-DF2 single point on a slab in VASP, with Bader's charges by critic2, 5 runs (63 atoms): 2,831 to 3,782 s each on 16 vCPUs (AMD EPYC).", "RPBE, BEEF-vdW and r²SCAN+rVV10 single points on a slab in VASP, 5 runs (63 atoms): 11,117 to 21,964 s each on 16 vCPUs (AMD EPYC)."]}